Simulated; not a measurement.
{"formula": "Ba4RhSbO8", "space_group": "Cmmm", "property": "point defect", "of": {"defect": "Rh on Sb's site"}, "method": {"name": "r²SCAN supercell at one k-point, searched from several starting structures in PBEsol, relaxed in VASP, given its energies by single points in our DFT code, corrected for its size, and set against HSE06's band edges", "program": "VASP 6.6.1 for the supercells' structures, with our DFT code for their energies, our DFT code for the band edges and the permittivity, and pydefect 0.10.1 for the correction", "known_error": "This sort of defect wasn't checked systematically, but donors' levels deeper than 0.1 eV were 0.4 eV from measured ones on average, and anion vacancies' 0.6 eV; formation energies were 0.5 eV off for Schottky and Frenkel pairs, nearly all in halides, and a like calculation of neutral oxygen vacancies was 0.8 eV off. All those tests but the oxygen vacancies' had VASP's energies for the supercells, and not our DFT code's. The cells weren't relaxed again in our DFT code, which would usually change the energies only slightly."}, "notes": ["Charges from 0 to −4 were calculated, in a supercell of 84 atoms whose images lie 11.5 Å apart. There, at one mean-value k-point, away from Γ, VASP relaxed 21 defect structures with PBEsol, and then, with r²SCAN, the best at each charge that the defect held. A relaxation stops, often at its first step in the second functional, once it is predicted to gain under 4 meV more in the first or 8 meV in the second, and that gain is counted. One that runs out of steps may have up to 50 meV left. The size correction (after Kumagai and Oba) uses a static permittivity of 12.8 to 15.8 by axis.", "Each charge's spin was chosen at a k-point that splits degenerate levels, and in PBEsol unless another came close there, so a higher one may be the true one. Only the nearest neighbours are listed, so longer bonds may be left out."], "caution": "Some of these results are doubtful; see the notes after them.", "structure": {"cell": {"a": 5.76, "b": 13.321, "c": 5.76}, "sites": [["Ba", "4i", 0, 0.3535, 0], ["Ba", "4j", 0, 0.144, 0.5], ["Rh", "2a", 0, 0, 0], ["Sb", "2c", 0.5, 0, 0.5], ["O", "4i", 0, 0.158, 0], ["O", "4j", 0, 0.3509, 0.5], ["O", "8o", 0.2535, 0, 0.2576]], "relaxed_in": "r²SCAN", "starting_structure": "a guess, made by putting other elements into another crystal's structure, and relaxing or resizing it with learned potentials"}, "values": {"host_band_gap_eV": 1.84, "stable_charges": null, "transition_levels": [{"charges": "0/-1", "above_valence_band_eV": null, "below_conduction_band_eV": null}, {"charges": "-1/-2", "above_valence_band_eV": null, "below_conduction_band_eV": null}], "formation_energy_with_fermi_level_at_valence_band_top_eV": {"0": null, "-1": null, "-2": 2.8}, "formation_energy_with_fermi_level_in_mid_gap_eV": null, "growth_for_these_energies": {"favours_the_defect": "most", "chemical_potentials_from_elements_at_0_K_eV": {"Rh": -0.91, "Sb": -3.74}, "in_equilibrium_with": ["solid Ba₅Sb₂O₁₀ (structure by analogy)", "solid Ba₅Rh₂O₉ (structure by analogy)", "solid Ba₉Rh₈O₂₄ from the Materials Project"]}, "opposite_growth": {"chemical_potentials_from_elements_at_0_K_eV": {"Rh": 0.0, "Sb": -2.23}, "in_equilibrium_with": ["elemental Rh", "solid Ba₅Sb₂O₁₀ (structure by analogy)"], "adds_to_formation_energy_eV": 0.61}, "unpaired_electrons": {"0": 2, "-1": 1, "-2": 0}}, "ground_state": {"method": "r²SCAN", "program": "our DFT code", "energy_above_hull_meV_per_atom": 0, "magnetic_order": "none"}, "notes_on_the_results": {"notes": ["Aligned by the mean electrostatic potential, HSE06's valence-band top lies 0.99 eV below r²SCAN's, and its conduction-band bottom 0.44 eV above r²SCAN's, whose gap is 0.42 eV with the supercell's settings. These values leave out spin–orbit coupling, which narrows the ground state's gap by 0.02 eV. Unless it is said below, a deep level stays put while those edges move, so its depth changes by that edge's shift.", "The formation energies and levels are from single points in our DFT code with r²SCAN, at the same k-point, on the structures that VASP relaxed: the perfect cell's and the defect's at charges of 0, −1 and −2. The elements' energies are our DFT code's too, as the chemical potentials are. The structures, the spins, the orbitals that decide which states count and the relaxation that follows a capture are VASP's. So are r²SCAN's own gap and band edges above.", "At a charge of −2, it has 6 O at 2.06 to 2.13 Å, where Sb had 6 O at 1.99 Å. At a charge of −1, with one unpaired electron and 61% of the atoms' spin on three Rh, it has 6 O at 2.03 to 2.08 Å, where Sb had 6 O at 1.99 Å. At a charge of 0, with two unpaired electrons and 63% of the atoms' spin on five Rh, it has 6 O at 2.04 to 2.07 Å, where Sb had 6 O at 1.99 Å.", "The following capture's numbers are only for information, and aren't settled, since the energy of one of its two charges isn't. At a charge of −1 the defect can capture a hole from the valence-band top, which frees 1.23 eV. The energy that the atoms then give to phonons is uncertain, since before they move the captured carrier may lie partly in a band, so it isn't given, and nor is what follows from it. Any error in HSE06's gap passes into these energies. Transitions within Rh's own d or f shells weren't calculated.", "Where Rh has a partly filled d or f shell, its levels are less sure, since r²SCAN misplaces such a shell. No run was made at a positive charge, since the search stops where PBEsol shows no level of the defect's own for more holes, so such a state isn't ruled out. Not every starting structure settled in the search for a distortion that traps a hole at a charge of −2, so a lower state at a charge of −1 may have been missed.", "This method gives each carrier all of its band edge's move from r²SCAN to HSE06, or none of it, though a carrier may really take a part. Carriers that several atoms near the defect share are given none, which may leave the calculated state too low at a charge of 0 and −1. So the energy at a charge of 0 or −1 turns on that, and isn't settled. That leaves the list of stable charges, the formation energy in mid-gap and the levels (0/−1) and (−1/−2) unsettled.", "These numbers aren't settled, and are only for information. The charges that came out stable are 0, −1 and −2. With the Fermi level at the valence-band top, the formation energy came out at −0.02 eV at a charge of 0 and 1.21 eV at −1. Counted from the valence-band top, the runs put the level (0/−1) at 1.23 eV and the level (−1/−2) at 1.59 eV. In mid-gap the formation energy came out at −0.02 eV.", "O₂ is taken as no richer than at 1000 K and 1 bar, and all else is at 0 K. With the Fermi level less than 0.45 eV below the conduction-band bottom its energy is below zero, so it would form until it had pushed the Fermi level back.", "The remaining notes are on the crystal's structure and ground state.", "In our tests on compounds of Rh, Ir, Pd, Pt or Au with oxygen or a halogen, so narrow a gap in r²SCAN was typically 45 to 65% narrower than HSE06's, which may itself be too wide."]}, "run_times": {"this_property": ["Our DFT code, r²SCAN single point (14 atoms, 48 k-points): 5 s on 4 vCPUs (AMD EPYC).", "Our DFT code, HSE06 single point with band energies (14 atoms, 90 k-points, bands at 4 k-points): 2.3 min on 16 vCPUs (Intel Xeon).", "Our DFT code, r²SCAN single point with band energies (14 atoms, 90 k-points, bands at 4 k-points): 10 s on 4 vCPUs (AMD EPYC).", "Our DFT code, r²SCAN DFPT Γ-point phonons, permittivity and Born charges with their ground state (14 atoms, 200 k-points, further k-points of its own for the field's response): 98 s on 16 vCPUs (AMD EPYC).", "pydefect, finite-size charge corrections, 19 runs: 1 to 3 s each on 4 vCPUs, summing to 39 s.", "Our DFT code, r²SCAN single point, 4 runs (84 atoms, 1 k-point): from 23 s to 3.3 min (spin-polarised) on 4 vCPUs (Intel Xeon), summing to 7.8 min.", "Its runs, timed or not, include those on the perfect crystal, and any on an element, but not those behind its hull of competing phases."]}}